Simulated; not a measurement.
{"formula": "BaSrCa2In2", "space_group": "P-3m1", "property": "optical response and colour of a metal", "method": {"name": "r²SCAN", "program": "dft", "known_error": "In our tests on 21 metals, its reflectance near 633 nm missed the measured one by 4 percentage points in the median, but by 19 to 28 in copper, TiN and AuAl₂, and in an earlier test by 38 in VN."}, "notes": ["The spectrum is that of independent particles, without local fields or spin–orbit coupling. The free electrons' damping isn't calculated, but taken as 0.1 eV. The transitions between bands are smeared by 0.1 eV, and their lifetimes, which would smooth peaks and dips, are left out.", "A reflectance is a flat surface's at normal incidence, and the colour is that of its mirror reflection in daylight. They and ε are means over polarisations. The film is free-standing and has that mean ε, and the sunlight is AM1.5G. The sphere is far smaller than the wavelength, and a value for a range is a mean over photon energy.", "These are the figures of the magnetic order that is given, and can change much with that order. The plasma energy and colour can be far off if the moments are false.", "The lowest plasmon is taken as the first energy at which ε₁ rises through zero with an ε₂ under 2, or under 5 if that zero is sharp. The strongest peak of energy loss can lie far higher. Over 8 eV ε₁ often grazes zero, so the plasmon can be many eV wide, and another zero could have counted. Its energy hasn't been tested against measurement."], "caution": "The crystal's structure or ground state is in some doubt; see the notes after the results.", "values": {"unscreened_plasma_energy_of_free_electrons_eV": 2.09, "least_unscreened_plasma_energy_over_polarisations_eV": 1.99, "polarisation_of_plasmon_and_onset": "along c", "lowest_plasmon_eV": 9.72, "interband_onset_eV": null, "reflectance_percent": {"450 nm": 37, "550 nm": 56, "633 nm": 59, "650 nm": 58}, "permittivity_at_633_nm": {"ε1": -6.5, "ε2": 16}, "interband_ε2": {"0.5 eV": 51, "0.75 eV": 25, "1 eV": 19, "1.25 eV": 16, "1.5 eV": 17, "2 eV": 14, "3 eV": 6.8, "5 eV": 4.4}, "plasmonic_quality_−ε1/ε2_at_633_nm": 0.4, "colour_CIELAB": {"L*": 79, "a*": 0, "b*": 17, "C*": 17}, "sunlight_absorbed_by_an_opaque_piece_percent": 48, "daylight_through_a_10_nm_film_percent": 42, "width_of_hyperbolic_range_eV": 0.0, "absorption_of_a_small_sphere_in_water_um2_per_um3": {"400 to 700 nm": 30, "700 to 1350 nm": 7.4}, "mean_interband_ε2_from_800_to_2500_nm": 23}, "structure": {"cell": {"a": 5.684, "c": 7.98}, "sites": [["Ba", "1a", 0, 0, 0], ["Sr", "1b", 0, 0, 0.5], ["Ca", "2d", "1/3", "2/3", 0.2837], ["In", "2d", "1/3", "2/3", 0.7315]], "relaxed_in": "r²SCAN", "starting_structure": "a calculated one from the Alexandria database"}, "ground_state": {"method": "r²SCAN", "program": "dft", "energy_above_hull_meV_per_atom": 59, "magnetic_order": "ferromagnetic", "kind_of_order_is_decided_in_this_method": false}, "notes_on_the_results": {"notes": ["The free electrons' plasma energy is 2.09 eV (2.0 across c and 2.3 along c). The plasmon is given for light polarised along c, where the crystal conducts best. That polarisation's ε₁ first rises through zero at 1.02 eV, but with an ε₂ of 18 that is too damped to count as a plasmon. The lowest zero that is sharp, or has little loss, is the plasmon at 9.72 eV.", "For light polarised along c, the ε₂ of the transitions between bands is already over 1 at 0.3 eV, the lowest energy that is looked at, so no onset is given. A clear window, in which it stays under 1 just above the plasmon, is looked for only where the plasmon lies under 5 eV.", "At 633 nm, depending on the polarisation, it reflects 56% across c and 64% along c, a contrast of 8 points.", "Between 0.5 and 5 eV, a small sphere of it in water absorbs with its most prominent peak at 3.72 eV, where its cross-section for each volume is 66 μm² per μm³ and ε is −1.4 + 4.4i. By 5 eV that cross-section has risen further, to 109. The sphere's plasmon needs ε₁ near −3.5 and a small ε₂.", "From 2.62 eV to 3.11 eV, ε₁ is negative for one polarisation and positive for another, and that is the widest of several such stretches. But to count as hyperbolic it has to be larger in size than ε₂ in both, and no such range is 0.05 eV wide. Within that stretch it comes nearest at 2.80 eV, where ε is 0.81 + 7.2i across c and −2.4 + 6.2i along c.", "The remaining notes are on the crystal's structure and ground state.", "The magnetic order is undecided, since a rougher run with opposed spins, which are slight within the atomic spheres, ended near or below parallel spins and wasn't followed up. DFT often gives a metal weak moments that the real one lacks, so this one's may not be real."]}, "run_times": {"this_property": ["r²SCAN single point with independent-particle optics (6 atoms, 525 k-points, 114 bands, k·p interpolation between the k-points, spin-polarised): 75 s on 4 vCPUs (AMD EPYC)."]}}